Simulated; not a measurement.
{"formula": "Ca2Sb2S5", "space_group": "P2_1/c", "property": "point defect", "of": {"defect": "S on Sb's site", "site": ["Sb", "4e", 0.3846, 0.6596, 0.9467]}, "method": {"name": "HSE06 supercell at one k-point, with the atoms held where r²SCAN+rVV10 left them after a search in PBEsol, and corrected for its size", "program": "VASP 6.6.1, with our DFT code for the band gap and the permittivities, and pydefect 0.10.1 for the correction", "known_error": "This sort of defect wasn't checked systematically, but donors' levels deeper than 0.1 eV were 0.3 eV from measured ones on average, and anion vacancies' 0.5 eV; it binds localised holes less deeply than our study in r²SCAN, by up to 2 eV in the widest gaps."}, "notes": ["Charges from +1 to −1 were calculated, in a supercell of 72 atoms whose images lie 11.4 Å apart. There, at one mean-value k-point, away from Γ, VASP relaxed twelve defect structures with PBEsol, and then, with r²SCAN+rVV10, the best at each charge that the defect held. A relaxation stops, often at its first step in the second functional, once it is predicted to gain under 4 meV more in the first or 8 meV in the second, and that gain is counted. One that runs out of steps may have up to 50 meV left. The size correction (after Kumagai and Oba) uses a static permittivity of 12.1 to 19.0 by axis. Of two sites it is on the one that is lowest at a charge of +1, by 0.03 eV in PBEsol. Its other charges were started only there, and on another site its levels may differ.", "Only the nearest neighbours are listed, so longer bonds may be left out.", "The remaining notes are on the crystal's structure and ground state.", "The gap in r²SCAN+rVV10 is typically 20 to 30% too narrow, by our tests."], "structure": {"cell": {"a": 15.04, "b": 5.689, "c": 11.33, "beta": 111.17}, "sites": [["Ca", "4e", 0.1059, 0.2211, 0.3068], ["Ca", "4e", 0.3342, 0.231, 0.1672], ["Sb", "4e", 0.124, 0.7421, 0.5721], ["Sb", "4e", 0.3846, 0.6596, 0.9467], ["S", "4e", 0.0976, 0.7225, 0.2754], ["S", "4e", 0.1209, 0.191, 0.0633], ["S", "4e", 0.2983, 0.7309, 0.1581], ["S", "4e", 0.3044, 0.2206, 0.4033], ["S", "4e", 0.4998, 0.0111, 0.6534]], "relaxed_in": "r²SCAN+rVV10", "starting_structure": "a measured one from the Crystallography Open Database"}, "values": {"host_band_gap_eV": 2.14, "stable_charges": [1, -1], "transition_levels": [{"charges": "+1/-1", "above_valence_band_eV": 0.88, "below_conduction_band_eV": 1.26}]}, "ground_state": {"method": "r²SCAN+rVV10", "program": "our DFT code", "energy_above_hull_meV_per_atom": 1, "magnetic_order": "none"}, "notes_on_the_results": {"notes": ["VASP then ran HSE06 on four of the defect's structures and on the perfect cell, with the atoms held. Those are the states that were stable in r²SCAN or might become so, and the hybrid hasn't tested any other charge. The valence-band top is the perfect cell's highest level, moved by r²SCAN's step from its k-point to the true top, and the gap of 2.1 eV is HSE06's by our DFT code. These values leave out spin–orbit coupling, which narrows the ground state's gap by 0.05 eV.", "As the Fermi level rises through the gap, the defect's charge goes from +1 to −1. (+1/−1) lies 0.88 eV above the valence-band top and 1.26 eV below the conduction-band bottom. It takes more than one electron at once (negative U), and there the charge 0 lies 0.12 eV higher.", "Counting from the valence-band top, the study from r²SCAN+rVV10's energies, in the same gap, has (+1/0) unsettled at 0.64 eV; (0/−1) at 0.93 eV. That study's energy at a charge of 0 isn't plain r²SCAN's, whose self-interaction tends to spread a carrier. The trapped hole's energy is taken from its orbital, as calculated in the same structure without that carrier.", "At a charge of +1, it has 3 S at 2.08 Å, where Sb had 3 S at 2.44 to 2.55 Å, and lies 0.8 Å off the site. At a charge of −1, it has 2 S at 2.05 to 2.08 Å, where Sb had 3 S at 2.44 to 2.55 Å (of which 1 S is now 3.24 Å away), and lies 0.9 Å off the site.", "With self-interaction taken out, the study in r²SCAN traps a hole 0.93 eV from the valence-band top, at a charge of 0. Methods can differ by half an eV or more on such a carrier, even on one structure."]}, "run_times": {"this_property": ["Our DFT code, r²SCAN single point (36 atoms, 12 k-points): 28 s on 4 vCPUs (AMD EPYC).", "Our DFT code, r²SCAN single point (36 atoms, 48 k-points): 23 s on 16 vCPUs (AMD EPYC).", "Our DFT code, r²SCAN single point with band energies, 6 runs (36 atoms, 12 k-points): from 13 s (bands at 10 k-points) to 52 s (bands at 60 k-points) on 16 vCPUs (AMD EPYC), summing to 2.6 min.", "Our DFT code, HSE06 single point with band energies (36 atoms, 12 k-points, bands at 2 k-points): 3.6 min on 32 vCPUs (Intel Xeon).", "Our DFT code, r²SCAN single point with band energies (36 atoms, 30 k-points, bands at 4 k-points): 25 s on 16 vCPUs (Intel Xeon).", "Our DFT code, r²SCAN DFPT Γ-point phonons, permittivity and Born charges with their ground state (36 atoms, 18 k-points): 92 min on 16 vCPUs (Intel Xeon).", "pydefect, finite-size charge corrections, 19 runs: 2 to 3 s each on 4 vCPUs (AMD EPYC), summing to 47 s.", "Its runs, timed or not, include those on the perfect crystal, and the semilocal search for the defect's structures."]}}